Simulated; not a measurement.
{"film": "amorphous In–Zn oxide (In:Zn = 1:5)", "defect": "one added H", "method": "Plane-wave PAW DFT in VASP 6.6.1, with the potentials In_d, Ga_d_GW, Zn, O and H, at 450 eV, in a periodic amorphous cell of about 72 metal atoms, made self-consistent at the one k-point (¼, ¼, ¼). Each run begins with a rough one in PBEsol, which in a charged cell gives a BRMIX warning, as it starts from neutral atoms. Every run is a single point at a structure that r²SCAN relaxed in our DFT code, in a cell that a learned potential had quenched. A defect's structure is a minimum from a search about one site. It needn't be the lowest there, nor its charge the stable one. The cell has one defect for about 100 O, and a uniform background cancels any charge. Its O are matched to the perfect film's by the least movement, which also names any vacant site, and a distance from the defect is from the nearest of that site and its H. r²SCAN and LAK are meta-GGAs, and HSE06 is a screened hybrid. A shift is a core electron's binding energy, as XPS sees it, less its element's mean in the perfect cell. An initial-state shift has no hole, and is that of the depth of r²SCAN's 1s level, for the metals too. A shift with the hole comes from the cost in total energy of taking an electron from one atom's O 1s, In 3d, Ga 2p or Zn 2p shell and out of the cell, while the valence electrons relax, without spin, and the atoms and the other core electrons are held. That cost less the 1s level's depth is set against its mean over eight O, or two atoms of that metal, drawn at random from the perfect cell, and the difference is added to the initial-state shift. A defect's cell is aligned with the perfect one on the levels of the half of the atoms that lie furthest from the defect. The atoms described are any hydroxyl's O, the nearest metal to any H on metal and, where electrons are trapped, the nearby metal or pair of metals whose spheres gain most s electrons in r²SCAN. Beside an H, those must also match the metals that hold the electrons in our DFT code. If that leaves no O or no metal, the most changed one is added, which is that within 4 Å whose 1s level the defect moves most, up or down. In, Ga and Zn count as bonded to O within 2.65, 2.35 and 2.5 Å, and to H within 2.45, 2.2 and 2.25, and H to O within 1.3.", "film's_making": "The film is modelled by 6 cubic, periodic and stoichiometric cells of 150 atoms, with no surface and no hydrogen of their own. A learned potential cooled each from a melt, at 30 K/ps from 1,900 to 700 K, at no pressure. Most compositions were cooled more slowly, but those like this one then tend to crystallise. 2 more of this film's cells were dropped for beginning to crystallise. r²SCAN relaxed the cells to zero pressure, though a cube keeps a shear stress of about 1 GPa, and aged them: it put a vacancy (neutral, and +2) or a proton at each O, or a hydride beside each metal atom, relaxed, undid that and relaxed again, and kept any form that was over 0.04 eV lower with no O–O or metal–metal bond. A wider search can still find lower ones. A sputtered or ALD film isn't made so, and its structure may differ.", "known_errors": "An initial-state shift can have the wrong sign beside a defect: in our first 450 or so defects, r²SCAN's hole added 0.4 to 1.0 eV at a hydroxyl, and took 0.3 to 1.0 eV from a metal with trapped electrons, 0.2 ± 0.1 from a hydride's metal and 0.1 ± 0.2 from an O beside a vacancy. Beside a charged defect that was alone, with no free carriers, the shifts would be roughly 0.2 eV higher for each positive charge and lower for each negative one, which can be 100% of them, and that isn't added. The few drawn atoms leave the zero of the shifts with a hole unsure by about 0.04 eV, or 8% of a shift of 0.5 eV. In five defects' cells, a cutoff of 600 eV or four k-points moved r²SCAN's shifts by at most 0.01 eV, or 2% of their mean size. Between gases, such shifts were within about 5% of those of PySCF with all electrons, though each metal had only two or three gases. No larger cell was tried, and no second code has repeated a film.", "lab_check": "Against hydroxyls' measured O 1s shifts in eight crystalline hydroxides and oxyhydroxides, r²SCAN's were 14% (0.16 eV) off on average, mostly too small, which passes our bar of 25%. LAK's and HSE06's were 12% off. In amorphous InGaZnO₄, ZnGa₂O₄ and ZnAl₂O₄, seven separations of O 1s from a metal's line, less the same in that metal's own oxide, were 92% (0.23 eV) off in r²SCAN, which misses that bar, though the sources themselves scatter by 0.1 to 0.3 eV. The shifts of metal–metal bonds in GaSe and InSe had the right sign and were 33% too small, but are too few for a test. No shift at a vacancy or a hydride was checked.", "series": "XPS shifts: added H atoms in amorphous In–Zn oxide (In:Zn = 1:5)", "cell": {"name": "cell 4, site 113", "atoms_with_no_defect": "In12 Zn60 O78", "side_Å": 12.29, "film's_density_g/cm³": 5.92}, "charge": "−1", "hydrogen_is": "H on metal", "atoms_within_4_Å_of_the_defect_or_described_below,_by_their_numbers_in_this_cell,_xyz_in_Å": "H 150: 0.00 0.00 0.00; Zn 20: 0.22 1.60 -0.16; Zn 70: -1.49 -1.00 0.51; Zn 31: 1.99 -0.38 -0.34; O 129: -2.38 -0.51 -1.16; O 131: 2.21 -0.11 1.58; O 146: 1.35 -1.86 -1.48; O 102: -1.72 0.14 2.12; O 113: -0.24 -2.49 1.12; O 103: 2.08 1.41 -1.21; O 75: -0.71 2.20 -1.75; Zn 34: 1.39 -1.81 1.95; Zn 46: 0.13 -3.01 -0.68; O 88: 0.48 2.74 1.36; Zn 33: -2.12 1.10 -2.28; Zn 12: 1.62 1.40 2.58; Zn 21: -1.23 2.17 2.29; Zn 32: 1.07 2.14 -2.71; Zn 59: -2.05 -1.63 -2.71; O 112: -2.89 -2.58 0.51", "about_this_form": ["This form came from a search for H on metal, which usually isn't the lowest at this charge: in r²SCAN a hydroxyl beside a metal–metal bond is often lower."], "atoms": [{"line": "O 1s of atom 131", "is": "the most changed O within 4 Å", "neighbours_(and_how_many_O_each_metal_has)": "Zn at 1.91 Å (4 O), Zn at 1.92 Å (4 O), Zn at 1.95 Å (4 O), Zn at 2.49 Å (5 O)", "from_the_defect_Å": 2.72, "in_the_perfect_film": "Zn at 1.94 Å (4 O), Zn at 1.99 Å (4 O), Zn at 2.01 Å (4 O), Zn at 2.05 Å (4 O)", "moved_from_there_Å": 1.0, "initial-state_shift_in_r²SCAN_eV": -0.61, "of_which_the_change_from_the_perfect_film_eV": -0.89, "shift_with_the_hole_eV": {"r²SCAN": -0.64, "LAK": -0.65, "HSE06": -0.68}}, {"line": "Zn 2p of atom 20", "is": "the nearest metal to an H on metal", "neighbours": "O at 1.92, 1.94 and 2.14 Å; H at 1.62 Å; nearest metal Zn at 2.66 Å", "from_the_defect_Å": 1.62, "in_the_perfect_film": "O at 1.92, 1.94, 2.05 and 2.17 Å; nearest metal Zn at 2.67 Å", "moved_from_there_Å": 0.25, "initial-state_shift_in_r²SCAN_eV": 0.56, "of_which_the_change_from_the_perfect_film_eV": -0.01, "shift_with_the_hole_eV": {"r²SCAN": 0.21, "LAK": 0.18, "HSE06": 0.2}}], "other_atoms_within_4_Å": {"columns": "the atom (and its neighbours), its distance from the defect in Å, its initial-state shift in r²SCAN, and the change in that from the perfect film, in eV", "rows": ["Zn 70 (4 O and 1 H, was 4 O) 1.87 -0.15 -0.04", "Zn 31 (4 O and 1 H, was 4 O) 2.05 -0.20 -0.33", "O 129 (Zn4) 2.69 -0.46 -0.11", "O 146 (InZn3) 2.73 -0.03 0.00", "O 102 (InZn3) 2.73 -0.06 -0.30", "O 113 (Zn4) 2.74 -0.28 0.24", "O 103 (Zn4) 2.79 0.09 -0.25", "O 75 (Zn4) 2.90 -0.03 -0.21", "Zn 34 (4 O) 3.00 -0.49 -0.28", "Zn 46 (3 O, was 4 O) 3.09 0.68 0.64", "O 88 (InZn3) 3.09 0.22 0.09", "Zn 33 (4 O) 3.30 -0.38 -0.29", "Zn 12 (4 O) 3.35 -0.11 -0.27", "Zn 21 (5 O) 3.38 -0.04 0.00", "Zn 32 (4 O) 3.62 0.27 -0.06", "Zn 59 (4 O) 3.77 0.00 0.10", "O 112 (Zn4) 3.90 -0.41 -0.23"]}, "initial-state_shifts_in_r²SCAN_of_the_cell's_78_O": {"mean_change_from_the_perfect_film_of_the_9_within_4_Å_eV": -0.18, "greatest_eV": {"here": 0.68, "at_the_same_sites_in_the_perfect_film": 0.67}, "number_over_+0.8_eV": {"here": 0, "at_the_same_sites_in_the_perfect_film": 0}}, "rough_addition_to_the_shifts_beside_the_defect_if_it_were_alone,_with_no_background_or_free_carriers,_as_a_point_charge_in_the_film's_calculated_static_permittivity_eV": -0.23, "mean_seconds_for_one_hole_on_16_vCPUs,_with_the_last_two_starting_from_r²SCAN's_orbitals": {"the start in PBEsol": 168, "r²SCAN": 282, "LAK": 490, "HSE06": 2004}, "run_times": ["r²SCAN ground state, with core levels and field gradients, in VASP, 2 runs (150 to 151 atoms): 275 to 481 s each on 16 vCPUs (AMD EPYC).", "single points with a core hole in r²SCAN, then LAK, then HSE06, in VASP, 2 runs (151 atoms): 2,490 to 3,404 s each on 16 vCPUs (AMD EPYC, Intel Xeon).", "LAK ground state, with core levels and field gradients, in VASP (151 atoms): 396 s on 16 vCPUs (Intel Xeon).", "HSE06 ground state, with core levels and field gradients, in VASP (151 atoms): 2,026 s on 16 vCPUs (AMD EPYC)."]}